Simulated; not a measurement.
{"material": "Cd(0001) on TiAl-ended Ti₃AlN(001) (antiperovskite structure)", "family": "metal films on conducting carbides and nitrides", "design": {"metal": "Cd(0001)", "substrate": "Ti3AlN(001):TiAl"}, "interface": "Cd(0001) on TiAl-ended Ti₃AlN(001) (antiperovskite structure)", "metal_structure": "hcp", "model": "A clean film on a clean face, at 0 K. It is strained to a common cell with at least six of its atoms to a layer, and never to a smaller one or a multiple of that, even where the two lattices match, so it usually meets the face at many different sites. The work of adhesion is the work to part them, or twice the metal's surface energy if that is less. The contact angle follows from it by the Young–Dupré equation.", "method": "r²SCAN+rVV10 with PAW at 450 eV, in the DFT code. The learned potential PET-MAD searched for the face's reconstruction and the film's placing, and DFT relaxed the lowest that it found, with the ceramic's lower half held and the film's outer layers rigid. There is no dipole correction. Each material's crystal and surface energy, and an insulator's band edges, were calculated once beforehand, and aren't among this design's timed runs.", "check_against_measurements": {"summary": "The work of adhesion was compared with published wetting, mostly read at second hand (Samsonov 1980, Xiao 1996, Nicholas 1998, Frage 2002, and others). Nearly all is of liquid drops, whose works were divided by 0.78, the median ratio of the liquids' measured tensions to the calculated surface energies. Only six pairs on these crystals were scored, too few for a verdict. Changes between Ag, Cu, Co and Ni on TiN were 0.89 J/m² off, against 1.68 for predicting none. The one change of substrate was 2.7 J/m² off, against a single doubtful angle for Co on ZrN, so the least change is supported only for a change of metal. On TiN and TiC, Ag, Cu, Co and Sn came out 0.5 to 1.2 J/m² too high. Pairs that reacted in the laboratory or were disputed were left out, though some are allowed here, such as Co on TiC. The angle was not scored, and the height is unchecked. Those six are all on the rock salt structure. Two that were found later, Cu on Mo₂C and Ag on Ti₂SnC, were missed by 0.1 and 0.2 J/m². The second was calculated to wet fully, so its value is just twice silver's surface energy. The other structures are unchecked, as are films of Sb, Bi and compounds.", "properties": {"work of adhesion": {"bar": "missed, with an error in a change of 1.30 J/m² where at most 0.45 was allowed, on 4 independent changes where 8 were needed", "least_change_taken_as_resolved": "1.5 J/m²"}}}, "warnings": ["This face's ending names its highest atoms, or an ionic crystal's highest cation, which needn't make up its whole outer plane."], "work_of_adhesion_J_per_m2": 0.92, "work_to_part_J_per_m2": 1.67, "work_to_part_before_sides_relax_J_per_m2": 1.94, "work_to_part_by_PET_MAD_J_per_m2": 1.42, "given_back_as_sides_relax_J_per_m2": {"film": 0.2, "ceramic": 0.06}, "contact_angle_degrees": 0, "metal_surface_energy_J_per_m2": 0.46, "ceramic_surface_energy_mean_of_both_faces_J_per_m2": 2.02, "first_layer_above_highest_ceramic_atom_angstrom": 2.46, "first_layer_to_nearest_ceramic_atom": {"Cd–Ti": {"least_angstrom": 2.81, "mean_angstrom": 3.05, "film_atoms": 16, "film_atoms_near_the_least": 13, "near_means_within_angstrom": 0.35}, "Cd–Al": {"least_angstrom": 2.69, "mean_angstrom": 3.12, "film_atoms": 16, "film_atoms_near_the_least": 11, "near_means_within_angstrom": 0.35}, "Cd–N": {"least_angstrom": 4.51, "mean_angstrom": 4.89, "film_atoms": 16, "film_atoms_near_the_least": 6, "near_means_within_angstrom": 0.35}}, "in_the_top_angstrom_of_a_cell_of_the_bare_face": "1 Ti and 1 Al", "area_angstrom2": 117.9, "film_principal_strains": [-0.0122, -0.0224], "angle_as_laid_between_film_shortest_in_plane_bond_and_face_shortest_repeat_degrees": 15.3, "k_mesh": [5, 2, 1], "crystals": ["Ti₃AlN is indexed in Pm-3m, with a = 4.105 Å, as DFT relaxed it. It started from the Materials Project's entry mp-10675, which PET-MAD relaxed first."], "structure_relaxed_by_PET_MAD": {"cell_angstrom": [[4.105, 4.105, 0.0], [-16.419, 12.314, 0.0], [0.0, 0.0, 28.613]], "elements": ["Ti", "Ti", "Ti", "Ti", "Ti", "Ti", "Ti", "Al", "Al", "Al", "Al", "Al", "Al", "Al", "Ti", "Ti", "Ti", "Ti", "Ti", "Ti", "Ti", "Ti", "Ti", "Ti", "Ti", "Ti", "Ti", "Ti", "N", "N", "N", "N", "N", "N", "N", "Ti", "Ti", "Ti", "Ti", "Ti", "Ti", "Ti", "Al", "Al", "Al", "Al", "Al", "Al", "Al", "Ti", "Ti", "Ti", "Ti", "Ti", "Ti", "Ti", "Ti", "Ti", "Ti", "Ti", "Ti", "Ti", "Ti", "N", "N", "N", "N", "N", "N", "N", "Cd", "Cd", "Cd", "Cd", "Cd", "Cd", "Cd", "Cd", "Cd", "Cd", "Cd", "Cd", "Cd", "Cd", "Cd", "Cd", "Cd", "Cd", "Cd", "Cd", "Cd", "Cd", "Cd", "Cd", "Cd", "Cd", "Cd", "Cd", "Cd", "Cd", "Cd", "Cd", "Cd", "Cd", "Cd", "Cd", "Cd", "Cd", "Cd", "Cd", "Cd", "Cd", "Cd", "Cd", "Cd", "Cd", "Cd", "Cd", "Cd", "Cd", "Cd", "Cd", "Cd", "Cd", "Cd", "Cd", "Cd", "Cd", "Cd", "Cd", "Cd", "Cd", "Cd", "Cd"], "positions_angstrom": [[-10.224, 10.33, 11.903], [-6.142, 6.153, 11.856], [-6.155, 10.153, 11.848], [-2.069, 2.029, 11.889], [-2.084, 6.216, 11.829], [-10.345, 14.32, 11.875], [2.147, 2.114, 11.871], [-12.342, 12.279, 11.619], [-8.231, 8.173, 11.724], [-8.163, 12.324, 11.667], [-4.101, 4.114, 11.706], [-4.096, 8.208, 11.697], [-12.274, 16.467, 11.638], [-0.028, 4.115, 11.665], [-10.252, 12.306, 9.756], [-6.16, 8.204, 9.766], [-10.256, 8.204, 9.766], [-2.055, 4.106, 9.764], [-2.054, 8.21, 9.749], [-14.366, 12.317, 9.758], [2.055, 4.116, 9.758], [-12.312, 10.251, 9.776], [-8.215, 6.151, 9.756], [-8.214, 10.24, 9.779], [-0.0, 6.166, 9.755], [-4.11, 6.148, 9.756], [-12.315, 14.368, 9.732], [-0.002, 2.064, 9.778], [-10.259, 10.256, 9.805], [-6.16, 6.155, 9.783], [-6.162, 10.255, 9.777], [-2.052, 2.059, 9.798], [-2.054, 6.159, 9.768], [-10.26, 14.362, 9.794], [2.053, 2.062, 9.792], [-10.262, 10.262, 7.698], [-6.157, 6.157, 7.698], [-6.157, 10.262, 7.698], [-2.052, 2.052, 7.698], [-2.052, 6.157, 7.698], [-10.262, 14.366, 7.698], [2.052, 2.052, 7.698], [-12.314, 12.314, 7.698], [-8.209, 8.209, 7.698], [-8.209, 12.314, 7.698], [-4.105, 4.105, 7.698], [-4.105, 8.209, 7.698], [0.0, 0.0, 7.698], [0.0, 4.105, 7.698], [-10.262, 12.314, 5.819], [-6.157, 8.21, 5.819], [-10.262, 8.21, 5.819], [-2.052, 4.105, 5.819], [-2.052, 8.21, 5.819], [-14.366, 12.314, 5.819], [2.052, 4.105, 5.819], [-12.314, 10.262, 5.82], [-8.209, 6.157, 5.82], [-8.209, 10.262, 5.82], [0.0, 6.157, 5.82], [-4.104, 6.157, 5.82], [-12.314, 14.366, 5.82], [0.0, 2.052, 5.82], [-10.261, 10.262, 5.5], [-6.156, 6.158, 5.5], [-6.156, 10.262, 5.5], [-2.052, 2.053, 5.5], [-2.052, 6.158, 5.5], [-10.261, 14.367, 5.5], [2.053, 2.053, 5.5], [-9.206, 12.429, 14.177], [-6.988, 14.5, 15.063], [-9.875, 15.013, 15.019], [-12.533, 15.717, 14.209], [-7.932, 17.039, 14.182], [-10.588, 17.767, 14.98], [-13.432, 18.348, 15.013], [-16.373, 19.0, 14.177], [-18.927, 20.344, 14.153], [-11.24, 20.386, 14.172], [-14.147, 20.88, 14.124], [-16.666, 22.176, 14.284], [-20.302, 22.86, 14.168], [-22.746, 24.292, 14.057], [-18.032, 24.686, 14.239], [-20.499, 26.137, 14.298], [-7.447, 12.248, 17.008], [-5.318, 14.298, 17.682], [-8.228, 15.081, 17.724], [-11.071, 15.947, 17.599], [-10.269, 12.984, 17.285], [-8.929, 17.97, 17.447], [-11.843, 18.816, 17.626], [-14.699, 19.576, 17.615], [-17.396, 20.341, 16.863], [-13.907, 16.69, 17.452], [-16.694, 17.462, 16.841], [-15.348, 22.402, 17.404], [-18.199, 23.098, 17.472], [-20.99, 23.915, 16.923], [-20.251, 21.059, 16.846], [-18.904, 25.926, 17.337], [-9.052, 11.9, 20.327], [-6.999, 13.952, 20.327], [-9.821, 14.722, 20.327], [-12.643, 15.492, 20.327], [-7.769, 16.774, 20.327], [-10.591, 17.544, 20.327], [-13.413, 18.314, 20.327], [-16.235, 19.083, 20.327], [-19.057, 19.853, 20.327], [-11.36, 20.366, 20.327], [-14.182, 21.136, 20.327], [-17.004, 21.905, 20.327], [-19.826, 22.675, 20.327], [-22.648, 23.445, 20.327], [-17.774, 24.727, 20.327], [-20.596, 25.497, 20.327], [-7.427, 12.328, 23.113], [-5.374, 14.38, 23.113], [-8.196, 15.15, 23.113], [-11.018, 15.919, 23.113], [-10.249, 13.097, 23.113], [-8.966, 17.972, 23.113], [-11.788, 18.741, 23.113], [-14.61, 19.511, 23.113], [-17.432, 20.281, 23.113], [-13.84, 16.689, 23.113], [-16.662, 17.459, 23.113], [-15.38, 22.333, 23.113], [-18.202, 23.103, 23.113], [-21.024, 23.872, 23.113], [-20.254, 21.05, 23.113], [-18.971, 25.925, 23.113]]}, "structure_relaxed_by_DFT": {"cell_angstrom": [[4.105, 4.105, 0.0], [-16.419, 12.314, 0.0], [0.0, 0.0, 28.613]], "elements": ["Ti", "Ti", "Ti", "Ti", "Ti", "Ti", "Ti", "Al", "Al", "Al", "Al", "Al", "Al", "Al", "Ti", "Ti", "Ti", "Ti", "Ti", "Ti", "Ti", "Ti", "Ti", "Ti", "Ti", "Ti", "Ti", "Ti", "N", "N", "N", "N", "N", "N", "N", "Ti", "Ti", "Ti", "Ti", "Ti", "Ti", "Ti", "Al", "Al", "Al", "Al", "Al", "Al", "Al", "Ti", "Ti", "Ti", "Ti", "Ti", "Ti", "Ti", "Ti", "Ti", "Ti", "Ti", "Ti", "Ti", "Ti", "N", "N", "N", "N", "N", "N", "N", "Cd", "Cd", "Cd", "Cd", "Cd", "Cd", "Cd", "Cd", "Cd", "Cd", "Cd", "Cd", "Cd", "Cd", "Cd", "Cd", "Cd", "Cd", "Cd", "Cd", "Cd", "Cd", "Cd", "Cd", "Cd", "Cd", "Cd", "Cd", "Cd", "Cd", "Cd", "Cd", "Cd", "Cd", "Cd", "Cd", "Cd", "Cd", "Cd", "Cd", "Cd", "Cd", "Cd", "Cd", "Cd", "Cd", "Cd", "Cd", "Cd", "Cd", "Cd", "Cd", "Cd", "Cd", "Cd", "Cd", "Cd", "Cd", "Cd", "Cd", "Cd", "Cd", "Cd", "Cd"], "positions_angstrom": [[-10.19, 10.337, 11.867], [-6.141, 6.095, 11.844], [-6.164, 10.076, 11.843], [-2.089, 2.04, 11.861], [-2.074, 6.237, 11.819], [-10.363, 14.264, 11.846], [2.148, 2.152, 11.853], [-12.356, 12.271, 11.626], [-8.238, 8.152, 11.763], [-8.175, 12.313, 11.659], [-4.085, 4.121, 11.722], [-4.1, 8.179, 11.731], [-12.27, 16.46, 11.649], [-0.016, 4.113, 11.68], [-10.253, 12.3, 9.753], [-6.142, 8.192, 9.784], [-10.261, 8.194, 9.783], [-2.039, 4.104, 9.768], [-2.073, 8.204, 9.775], [-14.37, 12.311, 9.756], [2.05, 4.114, 9.762], [-12.312, 10.249, 9.778], [-8.218, 6.152, 9.786], [-8.211, 10.215, 9.786], [0.01, 6.187, 9.765], [-4.102, 6.127, 9.774], [-12.313, 14.367, 9.733], [0.009, 2.064, 9.783], [-10.264, 10.247, 9.777], [-6.16, 6.147, 9.76], [-6.165, 10.248, 9.761], [-2.039, 2.054, 9.774], [-2.044, 6.154, 9.75], [-10.259, 14.359, 9.774], [2.056, 2.055, 9.776], [-10.262, 10.262, 7.698], [-6.157, 6.157, 7.698], [-6.157, 10.262, 7.698], [-2.052, 2.052, 7.698], [-2.052, 6.157, 7.698], [-10.262, 14.366, 7.698], [2.052, 2.052, 7.698], [-12.314, 12.314, 7.698], [-8.209, 8.209, 7.698], [-8.209, 12.314, 7.698], [-4.105, 4.105, 7.698], [-4.105, 8.209, 7.698], [0.0, 0.0, 7.698], [0.0, 4.105, 7.698], [-10.262, 12.314, 5.819], [-6.157, 8.21, 5.819], [-10.262, 8.21, 5.819], [-2.052, 4.105, 5.819], [-2.052, 8.21, 5.819], [-14.366, 12.314, 5.819], [2.052, 4.105, 5.819], [-12.314, 10.262, 5.82], [-8.209, 6.157, 5.82], [-8.209, 10.262, 5.82], [0.0, 6.157, 5.82], [-4.104, 6.157, 5.82], [-12.314, 14.366, 5.82], [0.0, 2.052, 5.82], [-10.261, 10.262, 5.5], [-6.156, 6.158, 5.5], [-6.156, 10.262, 5.5], [-2.052, 2.053, 5.5], [-2.052, 6.158, 5.5], [-10.261, 14.367, 5.5], [2.053, 2.053, 5.5], [-9.151, 12.37, 14.183], [-6.992, 14.434, 14.822], [-9.85, 14.995, 14.77], [-12.614, 15.655, 14.214], [-7.858, 17.043, 14.2], [-10.625, 17.699, 14.753], [-13.458, 18.335, 14.782], [-16.368, 18.989, 14.154], [-19.038, 20.125, 14.22], [-11.316, 20.366, 14.227], [-14.197, 20.931, 14.095], [-16.828, 22.016, 14.314], [-20.361, 22.682, 14.066], [-22.702, 24.258, 13.934], [-18.115, 24.545, 14.168], [-20.476, 26.11, 14.258], [-7.447, 12.34, 16.933], [-5.344, 14.399, 17.338], [-8.233, 15.215, 17.344], [-11.097, 16.02, 17.252], [-10.268, 13.111, 17.144], [-8.962, 18.052, 17.203], [-11.863, 18.869, 17.29], [-14.717, 19.636, 17.247], [-17.494, 20.362, 16.899], [-13.925, 16.755, 17.231], [-16.738, 17.543, 16.882], [-15.452, 22.434, 17.154], [-18.269, 23.17, 17.227], [-21.044, 23.954, 16.744], [-20.322, 21.12, 16.799], [-18.975, 25.972, 17.13], [-9.081, 11.961, 19.915], [-7.028, 14.013, 19.915], [-9.85, 14.783, 19.915], [-12.672, 15.553, 19.915], [-7.798, 16.835, 19.915], [-10.62, 17.605, 19.915], [-13.442, 18.375, 19.915], [-16.264, 19.144, 19.915], [-19.086, 19.914, 19.915], [-11.39, 20.427, 19.915], [-14.212, 21.197, 19.915], [-17.034, 21.966, 19.915], [-19.856, 22.736, 19.915], [-22.677, 23.506, 19.915], [-17.803, 24.788, 19.915], [-20.625, 25.558, 19.915], [-7.456, 12.389, 22.7], [-5.404, 14.441, 22.7], [-8.226, 15.211, 22.7], [-11.048, 15.98, 22.7], [-10.278, 13.158, 22.7], [-8.995, 18.033, 22.7], [-11.817, 18.802, 22.7], [-14.639, 19.572, 22.7], [-17.461, 20.342, 22.7], [-13.87, 16.75, 22.7], [-16.692, 17.52, 22.7], [-15.409, 22.394, 22.7], [-18.231, 23.164, 22.7], [-21.053, 23.933, 22.7], [-20.283, 21.111, 22.7], [-19.0, 25.986, 22.7]]}, "work_of_adhesion_is_capped": "The calculated work to part is larger than the metal's own work of cohesion, so the work of adhesion is the latter. The work to part is the interface's, and a margin of under about 0.1 J/m² doesn't settle which would break first.", "run_times": ["search of a film's placings with PET-MAD (134 atoms): 159 s on 16 vCPUs (AMD EPYC).", "r²SCAN+rVV10 relaxation of a slab, 5 runs (64 to 134 atoms): 32 to 1,034 s each on 16 vCPUs (AMD EPYC, Intel Xeon)."]}